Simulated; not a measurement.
{"formula": "Cd2SbP2I", "space_group": "C2/c", "property": "Bader charges", "method": {"name": "r²SCAN+rVV10, with Bader's analysis of the density", "program": "our DFT code", "known_error": "In our tests on over 100 crystals, our DFT code's and VASP's mean charges of an element differed by 0.01 e in the median, and by about 0.3 e at most, in perchlorates, where our DFT code's match a calculation with all the electrons."}, "notes": ["A Bader charge is not an oxidation state: in a salt it's usually smaller, and in an alloy it also counts how the atoms share the space.", "Our own script averages the atoms' charges, and gives any maximum of the density on a bond between two like atoms of a non-metal or metalloid to those atoms.", "The values leave out spin–orbit coupling.", "The remaining notes are on the crystal's structure and ground state.", "The gap in r²SCAN+rVV10 is typically 20 to 30% too narrow, by our tests."], "structure": {"cell": {"a": 8.691, "b": 9.681, "c": 7.816, "beta": 99.12}, "sites": [["Cd", "8f", 0.2274, 0.1338, 0.2853], ["Sb", "4e", 0, 0.7793, 0.25], ["P", "8f", 0.1102, 0.0432, 0.974], ["I", "4e", 0, 0.3696, 0.25]], "relaxed_in": "r²SCAN+rVV10", "starting_structure": "a calculated one, made by putting other elements into a structure from the Materials Project or the Crystallography Open Database and relaxing it with the learned potential PET-OMat"}, "values": {"mean_charges_e": {"Cd": 0.62, "Sb": 0.27, "P": -0.48, "I": -0.55}, "mean_basin_volumes_Å3": {"Cd": 21.6, "Sb": 29.6, "P": 23.4, "I": 42.8}}, "ground_state": {"method": "r²SCAN+rVV10", "program": "our DFT code", "energy_above_hull_meV_per_atom": 14, "magnetic_order": "none"}, "run_times": {"this_property": ["Our DFT code, r²SCAN+rVV10 single point with Bader charges (12 atoms, 147 k-points): 18 s on 16 vCPUs (AMD EPYC)."]}}